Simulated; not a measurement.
{"formula": "LiMn(HPO4)2", "space_group": "P2_12_12", "property": "magnetic ground state among collinear orders", "method": {"name": "r²SCAN+U (U = 1.7 eV on Mn)", "program": "dft", "known_error": "On oxides and halides with a U in our tests, it told rightly whether a magnet has a net moment or is an antiferromagnet in 158 of 184, missed measured ordered moments by 0.3 μB on average, and gave an order to 10 of 11 that really have none. Its competing phases and elements may have used any of our builds. Put on one zero, their energies agreed within 0.13 meV per atom in nine of ten, but about one magnetic run in fifty ended in another state."}, "notes": ["The moments are spins alone, and a site's is that within a sphere whose radius is about 0.4 of its atom's shortest bond.", "In our tests on oxides, the gap in r²SCAN with a U missed measured ones by 0.5 eV on average, and was about as often too wide as too narrow."], "caution": "Some of these results are doubtful; see the notes after them.", "values": {"magnetic_order": "ferromagnetic", "kind_of_order_is_decided_in_this_method": true, "net_moment_μB_per_formula_unit": 4.0, "magnetisation_T": 0.33, "site_moments_μB": {"Mn": 3.37}, "list_of_orders": [{"order": "parallel spins", "energy_meV_per_magnetic_atom": 0}, {"order": "spins opposed in half of the Mn–Mn pairs at 5.24 Å, 1/4 at 5.75 Å and none at 6.89 Å", "energy_meV_per_magnetic_atom": 3.6}, {"order": "spins opposed in all of the Mn–Mn pairs at 5.24 Å, all at 5.75 Å and none at 6.89 Å", "energy_meV_per_magnetic_atom": 5.3}, {"order": "spins opposed in all of the Mn–Mn pairs at 5.24 Å, half at 5.75 Å and none at 6.89 Å", "energy_meV_per_magnetic_atom": 7.1}]}, "structure": {"cell": {"a": 6.891, "b": 7.784, "c": 5.245}, "sites": [["Li", "2a", 0, 0, 0.0654], ["Mn", "2b", 0, 0.5, 0.7651], ["H", "4c", 0.0005, 0.2028, 0.4474], ["P", "4c", 0.2175, 0.6444, 0.2674], ["O", "4c", 0.0544, 0.7867, 0.2691], ["O", "4c", 0.0784, 0.2202, 0.7307], ["O", "4c", 0.1921, 0.5359, 0.5073], ["O", "4c", 0.1986, 0.5404, 0.0198]], "relaxed_in": "r²SCAN+U (U = 1.7 eV on Mn)", "starting_structure": "a calculated one from the Materials Project"}, "ground_state": {"method": "r²SCAN+U", "program": "dft", "energy_above_hull_meV_per_atom": 9}, "notes_on_the_results": {"notes": ["By their coarse meshes of k-points, the list's energies can be several meV off.", "This is the lowest state found from nine collinear starts. The list's distances and energies, per Mn, are from rougher runs with fewer k-points, on the structure relaxed from parallel spins. With the two compared states relaxed and with the full k-points, the best other state of short period (spins opposed in all of the pairs at 5.24 Å, half at 5.75 Å and all at 6.89 Å) lies 6.9 meV per Mn higher. An order that turns over less often, as with two layers up and two down, or unevenly, as with one spin in four, lies closer to parallel spins, at +3.6 meV per Mn with the full k-points, but isn't counted as the best other state. At least one more order whose period is longer than the shortest in its direction lies closer too, and isn't counted either. The gap depends on the magnetic order: on the k-points of the final runs in r²SCAN+U, an order with opposed spins at +6.9 meV per Mn has a gap about 0.5 eV wider than the given order's. The list leaves out further states, from +7.1 up.", "The electrons with a U may settle in several states, and this is the lowest that a search found in this cell."]}}